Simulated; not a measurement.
{"what": "The passage of one Co atom through monolayer 1H-WSe₂ with one Se vacancy in the upper face.", "series": ["Metals through monolayer 1H-WSe₂ with one Se vacancy in the upper face (the metal changes)", "Co through openings in monolayer 1H-WSe₂ (the opening changes)", "Co through sheets with one chalcogen vacancy in the upper face (the sheet changes)"], "method": "Plane-wave PAW DFT in our DFT code, with a smooth cutoff about 510 eV, Gaussian smearing of 0.01 eV, a dipole correction and a search for lower electronic states at each minimum and top. Structures, and every value that names no other method, are from r²SCAN+rVV10 on Γ alone, at its own lattice constant. The values of HSE06+rVV10, rev-vdW-DF2, RPBE are single points at those structures, and not their own minima or saddles. HSE06's rVV10 has our DFT code's own fitted damping. RPBE has no dispersion. Each value under energies includes the change that r²SCAN+rVV10 gave on a Γ-centred 3×3 k-mesh. The periodic cell is neutral, with one guest, and the sheet free-standing, with no substrate, metal film or field. Energies are static, with no zero-point or thermal terms, and with collinear spin and no spin–orbit coupling.", "search": "The learned potential PET-MAD-S 1.6 proposed the structures: it dropped the atom on up to ten spots of each face (or of one, where they're alike) and put it at 16 random places in the sheet, all within 2.5 Å of the defect's middle, and relaxed 14 ways through, of which 2 had their minima relaxed in DFT. The minima and tops given here were then relaxed in r²SCAN+rVV10, with every atom free and the cell fixed, the tops by a climbing elastic band. The atom was also dropped into the widest channel in r²SCAN+rVV10 itself. The path is the lowest over all those hops, which may be joined through copies by symmetry. Hops that looked far lower than the highest weren't climbed. No path was tried on which the atom stays behind in place of one of the sheet's, so a lower route may exist.", "lab_check": "The barriers are unchecked, as we found no measured one for a metal's passage through a known opening. Against related measurements, mostly on supported sheets or bulk crystals, r²SCAN+rVV10 missed two of our marks. Taking a top under the free atom's energy plus 0.3 eV as passable, it gave 4 of 5 reported outcomes (3 of them inferred with DFT's help), but not the only one that was blocked, Au at bilayer silica. For K on graphene it gave a binding 46% (0.46 eV) stronger, and a height just over 7% lower, than those on graphite, against marks of 25% and 7%. It met our marks on 6 bond lengths in graphene's holes (1.2% off on average; 4 are EXAFS fits of N-doped carbon powders) and on adatoms' sites and magnetism (5 of 6 right, but not Co's site).", "known_errors": "The search can miss a lower path or minimum. A second one, with other random starts and twice the effort, moved 5 of 58 random cases' barriers by over 0.1 eV: one down by 0.4 eV (53%), and four up by 8 to 14%. Another learned potential led DFT to a barrier over 0.1 eV lower in 2 of 27 (by 4 to 5%), and to such a deeper minimum in 1 of 28 (by 7% of its binding). Cells about twice as large moved 10 barriers by 0.05 eV on average (1.5% of their mean, but 45% of the smallest), and their binding energies by up to 7%, though the cases that depend most on the k-mesh weren't among them. In 4 cases VASP, on the same structures, differed by up to 0.02 eV in the barrier (at most 8%) and up to 0.13 eV in the binding energy (29% of that one).", "definitions": "A minimum counts if the guest has pulled none of the sheet's atoms from its place and lies within 3.3 Å of the defect's axis, or else only where no other was found. A landing is the lowest such one that an atom dropped from that side relaxed into, which can lie within the sheet, or at which the proposed paths stopped at over 2.2 Å from the middle on that side, if the way from there has the same top. A barrier is the path's top over that landing, so it leaves out the energy to get away again afterwards. The binding energy is the free atom's and the empty sheet's, less that of the deepest minimum that counts, which needn't lie on the path. A height is over the sheet's middle plane, as that lies about the atom. The solid metal is hcp Co.", "empty_sheet": {"cell": "W27Se53", "unstrained_lattice_constant_A": 3.299, "faces_are_alike": false, "widest_straight_channel_radius_to_the_nuclei_A": 1.81, "cell_moment_muB": {"r²SCAN+rVV10": 0.0, "HSE06+rVV10": 0.0, "rev-vdW-DF2": 0.0, "RPBE": 0.0}, "highest_filled_and_lowest_empty_level_from_the_upper_vacuum_eV": {"r²SCAN+rVV10": [-5.37, -4.03], "HSE06+rVV10": [-5.6, -3.85]}, "about": "This is the lowest form that was found from starts near the plain cut. One whose atoms have hopped to other sites could be lower.", "largest_move_as_the_opening_relaxed_A": 0.21}, "free_atom_moment_muB": {"r²SCAN+rVV10": 3.0, "HSE06+rVV10": 3.0, "rev-vdW-DF2": 3.0, "RPBE": 3.0}, "energies": {"barrier_from_above_eV": {"r²SCAN+rVV10": 2.84, "HSE06+rVV10": 3.25, "rev-vdW-DF2": 2.65, "RPBE": 2.68}, "barrier_from_below_eV": {"r²SCAN+rVV10": 0.96, "HSE06+rVV10": 1.37, "rev-vdW-DF2": 0.77, "RPBE": 0.89}, "binding_energy_eV": {"r²SCAN+rVV10": 3.83, "HSE06+rVV10": 3.23, "rev-vdW-DF2": 4.02, "RPBE": 3.19}, "top_over_the_free_atom_eV": {"r²SCAN+rVV10": -0.98, "HSE06+rVV10": 0.02, "rev-vdW-DF2": -1.37, "RPBE": -0.51}, "deepest_minimum_over_the_solid_metal_eV": {"r²SCAN+rVV10": 1.07}, "top_over_the_solid_metal_eV": {"r²SCAN+rVV10": 3.91}, "deepest_minimum_over_an_adatom_on_the_perfect_sheet_eV": {"r²SCAN+rVV10": -2.11, "HSE06+rVV10": -2.43, "rev-vdW-DF2": -1.95, "RPBE": -1.89}, "top_over_an_adatom_on_the_perfect_sheet_eV": {"r²SCAN+rVV10": 0.73, "HSE06+rVV10": 0.82, "rev-vdW-DF2": 0.7, "RPBE": 0.79}}, "agreement": {"barrier_from_above": "The 4 functionals span 0.60 eV (21% of r²SCAN+rVV10's value), and agree on the sign.", "binding_energy": "The 4 functionals span 0.83 eV (22% of r²SCAN+rVV10's value), and agree on the sign.", "top_over_the_free_atom": "The 4 functionals span 1.39 eV (142% of r²SCAN+rVV10's value), and differ in sign."}, "rates": {"about": "log₁₀ of the passages a second of an atom at the upper landing, by Arrhenius's law with an assumed, and not calculated, attempt frequency of 10¹³ per second. It leaves out getting away on the far side, and the atom's leaving by easier ways.", "at_100_C": {"r²SCAN+rVV10": -25.4, "HSE06+rVV10": -30.9, "rev-vdW-DF2": -22.8, "RPBE": -23.2, "spread_in_decades": 8.1}, "at_400_C": {"r²SCAN+rVV10": -8.3, "HSE06+rVV10": -11.3, "rev-vdW-DF2": -6.8, "RPBE": -7.1, "spread_in_decades": 4.5}}, "landing_from_above": {"height_A": 1.68, "nearest_neighbours_A": {"W": [2.48, 2.52, 2.52]}, "guest_hirshfeld_moment_muB": 1.6, "guest_bader_charge_e": 0.07, "largest_move_of_a_sheet_atom_A": 0.13, "cell_moment_muB": {"r²SCAN+rVV10": 1.0, "HSE06+rVV10": 1.0, "rev-vdW-DF2": 1.0, "RPBE": 1.0}, "highest_filled_and_lowest_empty_level_from_the_upper_vacuum_eV": {"r²SCAN+rVV10": [-4.93, -4.01], "HSE06+rVV10": [-5.31, -3.86]}}, "landing_from_below": {"height_A": -2.65, "nearest_neighbours_A": {"Se": [2.25, 2.25, 2.29], "W": [2.64]}, "guest_hirshfeld_moment_muB": 1.68, "guest_bader_charge_e": 0.48, "largest_move_of_a_sheet_atom_A": 0.2, "cell_moment_muB": {"r²SCAN+rVV10": 1.0, "HSE06+rVV10": 1.0, "rev-vdW-DF2": 1.0, "RPBE": 1.0}, "highest_filled_and_lowest_empty_level_from_the_upper_vacuum_eV": {"r²SCAN+rVV10": [-4.69, -4.04], "HSE06+rVV10": [-4.89, -3.85]}}, "top_of_the_path": {"height_A": -1.8, "nearest_neighbours_A": {"Se": [2.15, 2.23], "W": [2.21]}, "guest_hirshfeld_moment_muB": 1.15, "guest_bader_charge_e": 0.26, "sheet_bonds_opened": ["Se–W from 2.52 to 3.52 Å"], "largest_move_of_a_sheet_atom_A": 0.76, "cell_moment_muB": {"r²SCAN+rVV10": 1.0, "HSE06+rVV10": 1.0, "rev-vdW-DF2": 1.0, "RPBE": 1.0}, "highest_filled_and_lowest_empty_level_from_the_upper_vacuum_eV": {"r²SCAN+rVV10": [-5.13, -4.35], "HSE06+rVV10": [-5.48, -4.2]}, "energy_of_bending_the_sheet_alone_eV": 2.97}, "path": {"about": "From above to below, in r²SCAN+rVV10, without the finer mesh. Energies count from the landing from above, and the images' include the smearing's entropy.", "steps": [{"minimum_eV": 0.0, "height_A": 1.68, "nearest_neighbours_A": {"W": [2.48, 2.52, 2.52]}}, {"hop": "climbed", "top_eV": 2.57, "images_height_A": [1.68, 1.51, 1.06, 0.46, -0.15, -0.7, -1.17], "images_eV": [0.0, 0.13, 0.53, 1.65, 2.57, 2.3, 2.06], "images_cell_moment_muB": [1.0, 1.0, 1.0, 1.0, 1.0, 1.0, 1.0]}, {"minimum_eV": 2.06, "height_A": -1.17, "nearest_neighbours_A": {"W": [2.18, 2.46, 2.47], "Se": [2.21, 2.21, 2.38]}}, {"hop": "climbed", "top_eV": 2.81, "images_height_A": [-1.17, -1.23, -1.8, -2.23, -2.65], "images_eV": [2.06, 2.08, 2.81, 2.42, 1.88], "images_cell_moment_muB": [1.0, 1.0, 1.0, 1.0, 1.0]}, {"minimum_eV": 1.88, "height_A": -2.65, "nearest_neighbours_A": {"Se": [2.25, 2.25, 2.29], "W": [2.64]}}], "crosses_this_far_from_the_axis_A": 1.8, "higher_paths_tops_eV": [3.15]}, "structures": {"about": "Cartesian positions in Å, from r²SCAN+rVV10, of the guest and of 24 of the sheet's atoms about its way.", "cell": [[14.846, 8.572, 0.0], [-14.846, 8.572, 0.0], [0.0, 0.0, 17.0]], "empty": ["W 3.27 -1.89 -0.04", "Se 4.90 -2.83 1.66", "W 1.53 0.88 -0.10", "Se 3.18 0.00 1.62", "Se 3.28 0.02 -1.70", "W 4.92 0.96 0.00", "W -1.53 0.88 -0.10", "Se 0.00 0.00 -1.87", "Se -1.59 2.75 1.62", "Se -1.66 2.83 -1.70", "W 0.00 3.77 -0.04", "Se 1.59 2.75 1.62", "Se 1.66 2.83 -1.70", "W 3.29 3.78 0.00", "Se 4.93 2.85 1.68", "W -3.27 -1.89 -0.04", "Se -1.59 -2.75 1.62", "Se -1.62 -2.85 -1.70", "W 1.63 -4.74 0.00", "W 0.00 -1.77 -0.10", "Se 1.59 -2.75 1.62", "Se 1.62 -2.85 -1.70", "Se -3.18 0.00 1.62", "Se -3.28 0.02 -1.70"], "landing_from_above": ["Co 0.02 -0.01 1.58", "W 3.27 -1.89 -0.02", "Se 4.91 -2.84 1.67", "W 1.62 0.97 -0.09", "Se 3.21 0.01 1.64", "Se 3.31 0.00 -1.71", "W 4.93 0.95 0.00", "W -1.58 0.91 -0.07", "Se 0.01 -0.01 -1.78", "Se -1.59 2.79 1.64", "Se -1.65 2.85 -1.70", "W 0.01 3.79 -0.03", "Se 1.62 2.81 1.64", "Se 1.66 2.88 -1.73", "W 3.29 3.80 -0.01", "Se 4.94 2.85 1.67", "W -3.28 -1.91 -0.03", "Se -1.63 -2.80 1.64", "Se -1.67 -2.88 -1.73", "W 1.64 -4.75 0.00", "W -0.03 -1.89 -0.09", "Se 1.59 -2.79 1.64", "Se 1.65 -2.87 -1.71", "Se -3.21 -0.02 1.64", "Se -3.30 0.00 -1.70"], "landing_from_below": ["Co 1.70 0.98 -2.80", "W 3.27 -1.94 -0.07", "Se 4.90 -2.84 1.66", "W 1.47 0.84 -0.17", "Se 3.13 -0.01 1.54", "Se 3.41 -0.07 -1.78", "W 4.93 0.97 -0.01", "W -1.52 0.97 -0.14", "Se -0.15 -0.08 -1.98", "Se -1.59 2.78 1.62", "Se -1.70 2.88 -1.75", "W -0.05 3.80 -0.07", "Se 1.56 2.71 1.54", "Se 1.64 2.99 -1.78", "W 3.30 3.78 -0.01", "Se 4.91 2.84 1.68", "W -3.26 -1.88 -0.03", "Se -1.54 -2.74 1.60", "Se -1.63 -2.88 -1.69", "W 1.64 -4.75 0.00", "W 0.09 -1.80 -0.14", "Se 1.61 -2.76 1.62", "Se 1.65 -2.91 -1.74", "Se -3.15 0.03 1.60", "Se -3.31 0.03 -1.69"], "top_of_the_path": ["Co 1.76 0.05 -2.00", "W 3.38 -1.89 -0.21", "Se 4.88 -2.81 1.60", "W 1.26 0.89 -0.02", "Se 3.18 0.02 1.41", "Se 3.91 -0.17 -2.08", "W 5.04 0.97 -0.08", "W -1.63 0.90 -0.09", "Se -0.46 -0.05 -2.11", "Se -1.60 2.75 1.66", "Se -1.72 2.87 -1.66", "W -0.02 3.78 -0.01", "Se 1.59 2.78 1.65", "Se 1.62 2.77 -1.68", "W 3.30 3.75 -0.03", "Se 4.93 2.81 1.65", "W -3.29 -1.88 -0.03", "Se -1.56 -2.73 1.58", "Se -1.71 -2.90 -1.75", "W 1.63 -4.72 -0.06", "W -0.09 -1.75 -0.22", "Se 1.61 -2.67 1.45", "Se 1.63 -2.83 -1.81", "Se -3.21 0.00 1.66", "Se -3.42 0.04 -1.66"]}, "run_times": ["relaxation with r²SCAN+rVV10 in our DFT code (3 atoms): 8 s on 8 vCPUs (AMD EPYC).", "starting structures, relaxed by the learned potential PET-MAD-S 1.6 (80 atoms): 46 s on 4 vCPUs (AMD EPYC).", "r²SCAN+rVV10 relaxations in our DFT code, with searches for lower electronic states, 24 runs (80 to 81 atoms): 137 to 2,564 s each on 16 vCPUs (AMD EPYC, Intel Xeon).", "a search for resting places and paths, by the learned potential PET-MAD-S 1.6 (81 atoms): 936 s on 8 vCPUs (AMD EPYC).", "r²SCAN+rVV10 climbing elastic band in our DFT code, with a search for lower electronic states at its top, 4 runs (81 atoms): 1,123 to 3,223 s each on 16 vCPUs (AMD EPYC).", "single points in our DFT code, with searches for lower electronic states, by r²SCAN+rVV10, rev-vdW-DF2, RPBE, 5 runs (1 to 81 atoms): 174 to 2,232 s each on 16 vCPUs (AMD EPYC, Intel Xeon).", "HSE06+rVV10 single point in our DFT code, started from r²SCAN+rVV10's, with searches for lower electronic states, 3 runs (81 atoms): 1,834 to 2,742 s each on 16 vCPUs (AMD EPYC).", "single points in our DFT code, with searches for lower electronic states, by r²SCAN+rVV10 (80 atoms): 374 s on 16 vCPUs (AMD EPYC).", "HSE06+rVV10 single point in our DFT code, started from r²SCAN+rVV10's, with searches for lower electronic states, 2 runs (1 to 80 atoms): 36 to 48 s each on one H200.", "r²SCAN+rVV10 relaxation of the solid metal in our DFT code (2 atoms): 12 s on 8 vCPUs (AMD EPYC)."]}